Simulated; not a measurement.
{"material": "amorphous As₂₈Ge₁₇Se₅₅", "family": "infrared chalcogenide glasses", "design": {"base": "Se", "second": "Ge", "second_percent": 17, "third": "As", "third_percent": 28, "fourth": null, "fourth_percent": 0}, "nominal_atomic_percent": {"As": 28.0, "Ge": 17.0, "Se": 55.0}, "method": "One cell of this glass, which learned potentials quenched from the melt and DFT then relaxed. One cell's values scatter about the glass's. The melts were cooled under a load, which was chosen to bring six trial glasses near their measured densities. So fast a quench leaves more disorder than a real glass has, and the composition may really crystallise or unmix. VASP then calculated the cells in r²SCAN+rVV10 at one k-point, without spin. A learned potential proposes how the ions follow a strain or a field, and directions in which it slides are pinned. That can leave one cell's modulus a fifth too high. The moduli are Voigt's averages, an upper bound. Neighbours are counted within 0.4 Å of the sum of their covalent radii but not across four-membered rings, and their means are over the atoms. The mean bond length averages each kind of bond's median. The formation energy is from the elements' crystals and molecules, with no correction. The electrons' responses are plain r²SCAN's. The spectrum is of independent electrons on a finer mesh, with the empty bands raised by HSE06's shift. Tauc's line is fitted where α is 100,000 to 400,000 per cm. The index is at 1550 nm, from that spectrum alone. The index leaves out the defects' absorption, below the Tauc gap or under 0.25 eV in r²SCAN. A nearly gapless cell's index can be a fifth from the others'.", "check_against_measurements": {"summary": "Against measurements on chalcogenide films and glasses, this method's mean error, and its root-mean-square error in a change, were: density 3% low and 4% (32 cases, and 1 with no value); Young's modulus 14% low and 20% (32 cases); index 7% high and 11% (18 cases); dielectric constant κ 4% high and 24% (8 cases, and 2 with no value); Tauc gap 22% low and 29% (27 cases). Over amorphous materials of all sorts, they were 1% high and 2% for 50 bond lengths, and 1% high and 13% for 53 coordination numbers. Between like materials the Tauc gap did no better than predicting no change. There were too few cases to judge dielectric constant κ. No formation energy or thermal conductivity was compared.", "properties": {"density": {"bar": "met", "least_change_taken_as_resolved": "10%"}, "Young's modulus": {"bar": "missed, with an error in a change of 20%, against a bar of 13% and 44% for predicting no change", "least_change_taken_as_resolved": "22%"}, "refractive index": {"bar": "missed, with an error in a change of 11%, against a bar of 3.5% and 22% for predicting no change", "least_change_taken_as_resolved": "13%"}, "mean bond length": {"bar": "missed, with an error in a change of 2.7% among films, against a bar of 2% and 22% for predicting no change", "least_change_taken_as_resolved": "4%"}, "mean coordination number": {"bar": "missed, with an error in a change of 13% (15% among films), against a bar of 10% and 69% for predicting no change", "least_change_taken_as_resolved": "17%"}}, "failed": {"Tauc gap, between like materials": "an error in a change of 29%, against a bar of 9% and 24% for predicting no change"}}, "atoms_in_the_cell": {"As": 28, "Ge": 17, "Se": 55}, "density_g_per_cm3": 4.326, "youngs_modulus_gpa": 17.775, "mean_coordination": 2.62, "mean_bond_length_angstrom": 2.417, "formation_energy_ev_per_atom": -0.113, "bulk_modulus_gpa": 12.639, "shear_modulus_gpa": 7.022, "failures": [], "structure_from_the_learned_potential": {"cubic_cell_side_angstrom": 14.277, "positions_angstrom": {"As": [[7.928, 13.53, 13.711], [2.966, 1.789, 7.764], [11.958, 13.857, 12.047], [6.118, 5.546, 8.02], [7.494, 1.895, 10.124], [13.848, 12.291, 3.43], [9.727, 2.244, 11.07], [5.76, 2.814, 4.321], [8.142, 10.652, 2.985], [6.053, 11.757, 3.795], [6.885, 13.29, 7.974], [3.463, 2.081, 3.694], [2.652, 6.902, 12.508], [11.699, 6.958, 3.976], [10.268, 2.249, 0.612], [4.356, 10.531, 7.862], [1.01, 9.565, 0.406], [4.523, 5.852, 13.907], [1.763, 0.101, 9.282], [5.633, 13.554, 2.082], [2.015, 7.961, 1.957], [5.558, 8.426, 4.741], [4.229, 2.561, 1.313], [9.889, 0.648, 13.015], [3.032, 9.281, 13.243], [7.113, 4.625, 11.194], [0.1, 3.618, 3.064], [9.671, 8.563, 10.185]], "Ge": [[1.86, 11.525, 5.441], [10.655, 12.503, 7.783], [13.233, 1.18, 0.734], [11.408, 8.15, 11.963], [9.391, 9.866, 14.188], [11.36, 9.571, 8.609], [4.197, 11.123, 10.328], [2.392, 1.783, 10.949], [11.396, 11.604, 12.785], [11.082, 3.904, 4.451], [5.389, 5.137, 4.995], [12.044, 6.169, 9.32], [5.815, 7.921, 10.729], [0.591, 8.619, 3.874], [14.131, 2.959, 9.205], [9.139, 1.245, 6.422], [4.718, 14.045, 12.829]], "Se": [[1.762, 9.219, 5.88], [4.174, 2.699, 9.663], [10.383, 7.715, 14.051], [3.985, 5.561, 6.862], [8.926, 13.172, 9.279], [3.663, 7.04, 10.352], [13.85, 13.728, 13.527], [9.156, 4.164, 12.401], [0.128, 7.356, 0.636], [7.444, 5.766, 6.02], [13.029, 10.017, 3.278], [4.611, 9.974, 3.153], [7.207, 6.967, 12.327], [4.874, 13.413, 10.536], [9.253, 10.907, 12.015], [6.344, 3.445, 2.084], [12.984, 9.942, 12.144], [9.716, 6.425, 9.136], [10.778, 5.785, 5.858], [10.878, 11.48, 0.833], [2.14, 10.566, 11.399], [13.986, 6.527, 4.625], [11.187, 5.129, 2.426], [6.697, 10.92, 7.599], [11.372, 0.693, 2.094], [10.244, 10.458, 6.655], [2.854, 4.461, 0.705], [2.193, 4.039, 4.212], [0.742, 3.456, 11.346], [12.076, 3.911, 8.6], [7.296, 9.708, 0.938], [5.989, 10.137, 11.493], [14.086, 12.655, 5.8], [12.339, 11.684, 9.251], [8.254, 2.825, 8.014], [6.585, 1.202, 13.196], [0.847, 1.48, 2.087], [11.285, 0.178, 6.565], [3.539, 12.529, 6.784], [12.315, 3.021, 13.822], [13.761, 0.621, 9.06], [9.175, 2.491, 4.374], [8.035, 13.887, 1.811], [7.949, 8.782, 4.433], [1.292, 3.446, 7.425], [6.599, 7.869, 8.49], [7.648, 13.801, 5.74], [4.932, 12.27, 0.145], [13.105, 2.789, 4.958], [2.715, 0.941, 13.139], [13.043, 7.955, 8.064], [5.06, 6.648, 3.208], [12.782, 6.266, 11.567], [5.166, 3.986, 12.496], [1.961, 12.016, 3.113]]}}, "structure_relaxed_by_dft": {"cubic_cell_side_angstrom": 14.336, "positions_angstrom": {"As": [[7.959, 13.535, 13.607], [3.048, 1.697, 7.86], [11.996, 13.813, 12.037], [6.047, 5.705, 8.116], [7.611, 2.023, 10.203], [13.862, 12.297, 3.466], [9.874, 2.297, 11.14], [5.479, 2.857, 4.697], [8.196, 10.667, 2.975], [6.084, 11.795, 3.726], [6.844, 13.397, 7.958], [3.415, 2.077, 3.536], [2.872, 6.963, 12.652], [11.722, 6.953, 3.955], [10.266, 2.164, 0.624], [4.342, 10.576, 7.965], [1.0, 9.617, 0.41], [4.914, 5.99, 13.905], [1.839, 0.081, 9.471], [5.716, 13.63, 2.007], [1.992, 7.986, 1.934], [5.469, 8.564, 4.721], [4.519, 2.729, 1.342], [9.96, 0.612, 13.033], [3.086, 9.404, 13.351], [7.285, 4.631, 11.132], [0.008, 3.542, 2.971], [9.663, 8.514, 10.242]], "Ge": [[1.842, 11.511, 5.485], [10.599, 12.571, 7.891], [13.274, 1.105, 0.689], [11.438, 8.106, 11.963], [9.446, 9.809, 14.22], [11.312, 9.581, 8.677], [4.203, 11.241, 10.411], [2.425, 1.884, 11.042], [11.464, 11.552, 12.798], [11.072, 3.891, 4.446], [5.126, 5.243, 5.115], [12.085, 6.17, 9.277], [5.909, 8.053, 10.774], [0.595, 8.61, 3.889], [14.216, 2.92, 9.18], [9.201, 1.238, 6.483], [4.728, 14.203, 12.891]], "Se": [[1.818, 9.185, 5.884], [4.194, 2.776, 9.708], [10.469, 7.666, 14.091], [3.871, 5.82, 7.056], [8.853, 13.371, 9.341], [3.746, 7.157, 10.448], [13.903, 13.711, 13.54], [9.275, 4.211, 12.472], [0.087, 7.41, 0.597], [7.274, 5.77, 6.028], [13.081, 9.996, 3.317], [4.619, 10.052, 3.009], [7.319, 7.121, 12.368], [4.89, 13.546, 10.596], [9.31, 10.861, 12.042], [6.544, 3.283, 2.584], [13.037, 9.896, 12.12], [9.75, 6.382, 9.129], [10.725, 5.803, 5.812], [10.962, 11.422, 0.791], [2.156, 10.615, 11.469], [14.026, 6.505, 4.599], [11.192, 5.133, 2.42], [6.669, 11.012, 7.622], [11.407, 0.598, 2.057], [10.133, 10.524, 6.775], [3.245, 4.714, 0.891], [2.121, 4.008, 4.062], [0.732, 3.538, 11.315], [12.193, 3.93, 8.5], [7.357, 9.681, 0.927], [6.001, 10.265, 11.574], [14.122, 12.642, 5.842], [12.28, 11.71, 9.34], [8.332, 2.87, 8.024], [6.656, 1.226, 13.249], [0.814, 1.408, 2.057], [11.333, 0.156, 6.685], [3.458, 12.545, 6.887], [12.323, 2.998, 13.941], [13.893, 0.562, 9.169], [9.206, 2.43, 4.408], [8.14, 13.811, 1.665], [7.894, 8.801, 4.413], [1.321, 3.247, 7.352], [6.649, 8.008, 8.505], [7.743, 13.818, 5.764], [4.942, 12.365, 0.085], [13.101, 2.763, 4.91], [2.814, 1.189, 13.282], [13.015, 8.017, 8.034], [4.848, 6.725, 3.291], [12.835, 6.242, 11.532], [5.346, 4.067, 12.501], [1.918, 12.04, 3.151]]}}, "run_times": ["melt and quench on a learned NEP in LAMMPS, and an anneal on PET-MAD-S 1.6, 6 runs (100 atoms): 1,103 to 1,151 s each on 4 vCPUs (AMD EPYC).", "r²SCAN+rVV10 relaxation in VASP, 6 runs (100 atoms): 628 to 1,268 s each on 16 vCPUs (AMD EPYC, Intel Xeon).", "r²SCAN response to a field in VASP, 4 runs (100 atoms): 1,209 to 2,329 s each on 16 vCPUs (AMD EPYC, Intel Xeon).", "r²SCAN+rVV10 force constants in VASP, 4 runs (100 atoms): 415 to 793 s each on 16 vCPUs (AMD EPYC, Intel Xeon).", "r²SCAN+rVV10 elastic constants in VASP, 6 runs (100 atoms): 778 to 972 s each on 16 vCPUs (AMD EPYC, Intel Xeon).", "HSE06 levels in VASP, 4 runs (100 atoms): 146 to 194 s each on 16 vCPUs (AMD EPYC, Intel Xeon).", "r²SCAN optical spectrum in VASP, 4 runs (100 atoms): 339 to 543 s each on 16 vCPUs (AMD EPYC, Intel Xeon)."]}